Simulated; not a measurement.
{"formula": "CoNi3Rh2", "space_group": "C2/m", "property": "Bader charges", "method": {"name": "r²SCAN, with Bader's analysis of the density", "program": "our DFT code", "known_error": "In our tests on over 100 crystals, our DFT code's and VASP's mean charges of an element differed by 0.01 e in the median, and by about 0.3 e at most, in perchlorates, where our DFT code's match a calculation with all the electrons."}, "notes": ["Sites are numbered by element in the order of the structure's list, and are given only where an element's atoms differ by 0.05 e or more.", "A Bader charge is not an oxidation state: in a salt it's usually smaller, and in an alloy it also counts how the atoms share the space.", "Our own script averages the atoms' charges, and gives any maximum of the density on a bond between two like atoms of a non-metal or metalloid to those atoms.", "Electrons between the atoms, as in an electride, count as an atom's unless the density has a maximum there.", "The remaining notes are on the crystal's structure and ground state.", "r²SCAN puts the magnetic metals Cr, Fe and Co too low in energy beside many of their compounds, so one that has been made can seem unstable, most of all where that element is among its competing phases.", "r²SCAN can give a metal moments that are too large, or that the real one lacks, and can choose the wrong order."], "caution": "The crystal's structure or ground state is in some doubt; see the notes after the results.", "structure": {"cell": {"a": 12.541, "b": 2.596, "c": 4.422, "beta": 95.86}, "sites": [["Co", "2a", 0, 0, 0], ["Ni", "2d", 0, 0.5, 0.5], ["Ni", "4i", 0.1629, 0, 0.3884], ["Rh", "4i", 0.3361, 0, 0.1171]], "relaxed_in": "r²SCAN", "starting_structure": "a calculated one from the Alexandria database"}, "values": {"mean_charges_e": {"Co": 0.31, "Ni": 0.09, "Rh": -0.29}, "charges_of_unlike_sites_e": {"Ni1": 0.04, "Ni2": 0.11}, "mean_basin_volumes_Å3": {"Co": 10.5, "Ni": 10.9, "Rh": 14.3}}, "ground_state": {"method": "r²SCAN", "program": "our DFT code", "energy_above_hull_meV_per_atom": 48, "magnetic_order": "ferromagnetic"}, "notes_on_the_results": {"notes": ["The remaining notes are on the crystal's structure and ground state.", "The ground state leaves out spin–orbit coupling, which is strong on Rh, and can change or remove the moments, and with them the order and any gap."]}, "run_times": {"this_property": ["Our DFT code, r²SCAN single point with Bader charges (6 atoms, 1,200 k-points, spin-polarised): 56 s on 16 vCPUs (AMD EPYC)."]}}